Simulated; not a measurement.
{"formula": "Y2CuSb4", "space_group": "P-4m2", "property": "Bader charges", "method": {"name": "r²SCAN+rVV10, with Bader's analysis of the density", "program": "our DFT code", "known_error": "In our tests on over 100 crystals, our DFT code's and VASP's mean charges of an element differed by 0.01 e in the median, and by about 0.3 e at most, in perchlorates, where our DFT code's match a calculation with all the electrons."}, "notes": ["Sites are numbered by element in the order of the structure's list, and are given only where an element's atoms differ by 0.05 e or more.", "A Bader charge is not an oxidation state: in a salt it's usually smaller, and in an alloy it also counts how the atoms share the space.", "Our own script averages the atoms' charges, and gives any maximum of the density on a bond between two like atoms of a non-metal or metalloid to those atoms.", "Electrons between the atoms, as in an electride, count as an atom's unless the density has a maximum there.", "The values leave out spin–orbit coupling."], "values": {"mean_charges_e": {"Y": 1.68, "Cu": -0.38, "Sb": -0.74}, "charges_of_unlike_sites_e": {"Sb1": -0.59, "Sb2": -0.59, "Sb3": -0.9}, "mean_basin_volumes_Å3": {"Y": 16.4, "Cu": 15.6, "Sb": 31.6}}, "structure": {"cell": {"a": 4.305, "c": 9.433}, "sites": [["Y", "2g", 0, 0.5, 0.2367], ["Cu", "1a", 0, 0, 0], ["Sb", "1c", 0.5, 0.5, 0.5], ["Sb", "1d", 0, 0, 0.5], ["Sb", "2g", 0, 0.5, 0.8591]], "relaxed_in": "r²SCAN+rVV10", "starting_structure": "a calculated one from the Alexandria database"}, "ground_state": {"method": "r²SCAN+rVV10", "program": "our DFT code", "energy_above_hull_meV_per_atom": 7, "magnetic_order": "none"}, "run_times": {"this_property": ["Our DFT code, r²SCAN+rVV10 single point with Bader charges (7 atoms, 512 k-points): 30 s on 4 vCPUs (AMD EPYC)."]}}